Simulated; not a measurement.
{"formula": "Cd4TeSeS2", "space_group": "I-42m", "property": "surface energy and band edges", "of": {"face": "(1 1 0)", "terminations": ["Cd2TeSe, with Cd at 2.06 Å beneath it as cut", "Cd, with 2 S at 0.09 Å beneath it as cut"]}, "method": {"name": "r²SCAN+rVV10 on a slab, with HSE06 for the band edges that are marked so", "program": "dft", "known_error": "In our tests on ten faces, ionisation energies were on average 0.4 eV off in HSE06 and 0.8 in r²SCAN, and up to 1.1 and 1.7 too low (MgO), and seven faces' affinities 0.3 and 0.4 eV off on average, and up to 0.9 and 1.2; the surface energy is untested."}, "notes": ["The band edges are the crystal's own, and leave out the face's states in the gap, which either side may hold.", "The cut breaks 3.8 Cd–S (2.56 Å), 1.9 Cd–Se (2.63 Å) and 1.9 Cd–Te (2.78 Å) bonds per nm², for the two new faces together.", "The slab's two sides differ, so its energy and stress are their means, and any pair of numbers is in the order of the terminations.", "The slab is bare and stoichiometric. A learned potential (PET-OMat) chose its cut and starting positions, from which r²SCAN+rVV10 relaxed it, with its middle held. A reconstruction may have been missed.", "The remaining notes are on the crystal's structure and ground state.", "Without spin–orbit coupling, a narrow gap in r²SCAN+rVV10 of a compound of Sb, Te, Hg or Tl can be too wide as well as too narrow.", "With spin–orbit coupling a gap in r²SCAN+rVV10 is usually too narrow, so it needn't be nearer the real one than the gap without."], "structure": {"cell": {"a": 6.09, "c": 12.104}, "sites": [["Cd", "8i", 0.2392, 0.2392, 0.3644], ["Te", "2a", 0, 0, 0], ["Se", "2b", 0, 0, 0.5], ["S", "4d", 0, 0.5, 0.25]], "relaxed_in": "r²SCAN+rVV10", "starting_structure": "a calculated one from the Alexandria database", "slab": {"atoms": 40, "thickness_A": 21.5, "surface_cell": {"a": 7.43, "b": 7.43, "gamma": 109.1}}}, "values": {"mean_surface_energy_J_per_m2": 0.46, "ionisation_energy_eV": [6.03, 5.79], "electron_affinity_eV": [4.94, 4.7], "ionisation_energy_hse06_eV": [6.31, 6.06], "electron_affinity_hse06_eV": [4.72, 4.47], "filled_surface_states_above_valence_top_eV": 0.12, "mean_tensile_surface_stress_averaged_over_directions_N_per_m": 0.2, "outer_atoms_move_out_from_slab_middle_A": [{"Cd": -0.65, "Te": 0.35, "Se": 0.22}, {"Cd": -0.43}]}, "ground_state": {"method": "r²SCAN+rVV10", "program": "dft", "energy_above_hull_meV_per_atom": 24, "magnetic_order": "none"}, "notes_on_the_results": {"notes": ["The values leave out spin–orbit coupling, which takes the crystal's gap from 1.09 to 0.95 eV, and can move both band edges."]}, "run_times": {"this_property": ["The learned potential PET-OMat, first guess at the structure, which DFT may not use (8 atoms): 20 s on 4 vCPUs (AMD EPYC).", "The learned potential PET-OMat, screening and relaxations of candidate slabs, 3 runs (at most 128 atoms): from 57 s (1 face) to 4.0 min (13 faces) on 16 vCPUs, summing to 6.7 min.", "r²SCAN+rVV10 relaxation in a fixed cell, 4 runs (cell with vacuum): from 43 s (24 atoms, 9 k-points, 4 steps) to 5.0 min (40 atoms, 9 k-points, 5 steps) on 4 vCPUs, summing to 12 min.", "r²SCAN+rVV10 relaxation in a fixed cell, 2 runs (9 k-points, cell with vacuum): 31 s (24 atoms, 6 steps) and 45 s (32 atoms, 5 steps) on 16 vCPUs (AMD EPYC).", "r²SCAN+rVV10 single point, 12 runs: from 7 s (8 atoms, 54 k-points) to 3.3 min (64 atoms, 8 k-points, cell with vacuum) on 4 vCPUs, summing to 13 min.", "r²SCAN+rVV10 single point, 2 runs (16 k-points, cell with vacuum): 26 s (32 atoms) and 29 s (24 atoms) on 16 vCPUs (AMD EPYC).", "r²SCAN+rVV10 single point with band energies, 3 runs (cell with vacuum): from 45 s (32 atoms, 16 k-points, bands at 13 k-points) to 3.5 min (64 atoms, 8 k-points, bands at 14 k-points) on 16 vCPUs (AMD EPYC), summing to 5.5 min.", "r²SCAN+rVV10 single point with band energies, 2 runs (8 atoms, bands at 1 k-point): 3 s (32 k-points) and 13 s (75 k-points) on 4 vCPUs (AMD EPYC).", "HSE06 single point (8 atoms, 75 k-points): 25 s on 16 vCPUs (AMD EPYC).", "HSE06 single point, 3 runs (cell with vacuum): from 4.6 min (24 atoms, 4 k-points) to 81 min (40 atoms, 2 k-points) on 16 vCPUs (AMD EPYC), summing to 92 min.", "Together these used 30 vCPU-hours.", "These runs were for 3 cuts of its faces together."]}}